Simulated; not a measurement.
{"material": "InP₃ on Si(110)", "family": "metallic compounds on silicon and germanium", "design": {"semiconductor": "Si", "face": "(110)", "contact": "InP3"}, "name": "InP₃ on Si(110)", "semiconductor": "Si", "semiconductor_face": "(110)", "contact": "InP3", "contact_structure": "relaxed from COD 1536650", "contact_space_group": "R-3m", "spin": "none, so any magnetic order is left out", "terminating_element": null, "segregated_element": null, "method": "Periodic cells of alternating semiconductor and contact, each with two interfaces and its own orientation of the contact, which takes the strain. The learned potential PET-MAD chose each cell's endings and arrangement. Our DFT code then relaxed all but the semiconductor's middle in r²SCAN (PAW, 480 eV). A barrier joins r²SCAN's Fermi level to the bulk's HSE06 band edges through the electrostatic potential in that middle, with spin–orbit coupling in the valence edge. It and the interface energy are means of the cell's two interfaces. The interface energy is against the bulk semiconductor and the strained contact, whose strain energy is the learned potential's, at the chemical potentials given, which are in the middle of any range that is left free, and against the pure element for any added atoms. That with no reservoir has each cell at the potentials that favour it least, of those that the two crystals allow. A relaxation has settled once its forces are under 0.12 eV/Å and the next step promises under 0.03 eV, or once they are under 0.35 eV/Å and two steps have gained under 0.03 eV.", "check_against_measurements": {"summary": "This method failed its comparison with measurements on such contacts. Against published barriers of 12 compound contacts on Si and Ge, half of them sputtered nitrides and most with one reading, it was 0.30 eV off (root mean square). The difference between two contacts was 0.36 eV off, which is worse than the 0.26 eV of predicting none, and had the right sign in only 7 of 18 pairs that differ by 0.2 eV or more. Three of the nitrides, including the worst miss, had an amorphous layer at the interface, which the calculation lacks, but it fails without them too. SiGe and interface energies are unchecked. So these values are this method's, and aren't known to be a real contact's.", "properties": {}}, "notes": ["every interface is clean and at 0 K; the search lets the outer 3 to 4 Å of each crystal mix, which for a reactive metal can take up most or all of the contact, as that may be only 11 Å thick", "the search is short and can miss the lowest arrangement, and the barriers have no image lowering or band bending", "the k-mesh is shifted to leave out the zone's centre, so states at a band's very edge aren't sampled; a negative barrier means that the Fermi level lies in the band, and its size is rough", "VASP supplied the band edges' small steps from the k-mesh to the true extrema, and the spin–orbit shift"], "caution": "Some of these results are doubtful; see the notes after them.", "electron_barrier_eV": 0.38, "hole_barrier_eV": 0.74, "hse06_band_gap_eV": 1.12, "interface_energy_J_per_m2": 0.6, "interface_energy_with_no_reservoir_J_per_m2": 0.67, "values_are": "means over the cells", "cells_without_a_result": 0, "barrier_standard_error_eV": 0.24, "barrier_standard_error_is": "from these cells' scatter", "chemical_potentials_against_the_elements_eV": {"Si": 0.0, "In": -0.29, "P": -0.1}, "cells": [{"contact_face": "(01-12)", "contact_strains_percent": [2.8, -0.6], "area_angstrom2": 41.8, "formula": "In6P22Si50", "electron_barrier_eV": 0.14, "hole_barrier_eV": 0.97, "interface_energy_J_per_m2": 0.56, "rough_electron_barriers_at_the_semiconductors_upper_and_lower_faces_from_the_field_in_its_middle_eV": [0.35, -0.06], "k_mesh": [6, 4, 1], "largest_force_eV_per_angstrom": 0.097, "relaxation_settled": true, "thickest_mixed_layer_angstrom": 0.1, "contact_atoms": 28, "contact_atoms_over_3.6_angstrom_from_the_semiconductors": 18, "structure_from_the_learned_potential": {"lattice_angstrom": [[0.0, 5.44, 0.0], [-7.693, 0.0, 0.0], [-1.836, 1.767, 38.135]], "species": ["P", "In", "In", "P", "P", "P", "P", "Si", "P", "Si", "Si", "Si", "Si", "Si", "Si", "Si", "Si", "Si", "Si", "Si", "Si", "Si", "Si", "Si", "Si", "Si", "Si", "Si", "Si", "Si", "Si", "Si", "Si", "Si", "Si", "Si", "Si", "Si", "Si", "Si", "Si", "Si", "Si", "Si", "Si", "Si", "Si", "Si", "Si", "Si", "Si", "Si", "Si", "Si", "Si", "Si", "Si", "Si", "P", "P", "P", "P", "P", "In", "In", "P", "P", "P", "P", "P", "P", "In", "In", "P", "P", "P", "P", "P"], "cartesian_positions_angstrom": [[-4.125, 3.745, -15.322], [-0.284, 3.774, -15.359], [-4.145, 1.051, -14.976], [-0.174, 1.264, -14.416], [-2.015, 0.979, -13.246], [-6.175, 1.012, -12.99], [-1.215, 4.286, -12.875], [-7.11, 4.708, -11.68], [-4.002, 3.989, -11.626], [-2.178, 2.638, -11.611], [-5.873, 2.728, -11.436], [-3.877, 5.349, -9.701], [-1.951, 1.35, -9.647], [-7.671, 0.084, -9.57], [-5.754, 1.394, -9.519], [-0.003, 4.054, -7.72], [-3.828, 4.105, -7.692], [-1.941, 2.706, -7.708], [-5.735, 2.751, -7.635], [-5.77, 1.352, -5.753], [-1.916, 1.363, -5.77], [-3.836, 0.015, -5.766], [-0.004, -0.011, -5.786], [-3.846, 4.08, -3.846], [0.0, 4.08, -3.846], [-1.923, 2.72, -3.846], [-5.77, 2.72, -3.846], [-1.923, 1.36, -1.923], [-5.77, 1.36, -1.923], [0.0, 0.0, -1.923], [-3.846, 0.0, -1.923], [0.0, 4.08, 0.0], [-3.846, 4.08, 0.0], [-5.77, 2.72, 0.0], [-1.923, 2.72, 0.0], [-5.77, 1.36, 1.923], [-1.923, 1.36, 1.923], [-3.846, 0.0, 1.923], [0.0, 0.0, 1.923], [-3.846, 4.08, 3.846], [0.0, 4.08, 3.846], [-1.923, 2.72, 3.846], [-5.77, 2.72, 3.846], [-1.927, 1.349, 5.767], [-5.771, 1.363, 5.773], [-0.001, 0.001, 5.77], [-3.852, -0.007, 5.772], [-3.841, 4.068, 7.697], [-1.919, 2.711, 7.686], [-0.02, 4.085, 7.695], [-5.788, 2.719, 7.707], [-3.815, 0.043, 9.583], [-5.802, 1.274, 9.581], [-1.91, 1.42, 9.656], [-0.039, 5.378, 9.666], [-3.881, 4.001, 11.376], [-5.752, 2.578, 11.495], [-0.07, 3.908, 11.548], [-1.986, 2.641, 11.595], [-4.588, 1.786, 13.278], [-0.077, 5.267, 13.348], [-4.274, 5.072, 13.414], [-6.096, 4.626, 14.604], [-2.058, 4.696, 15.004], [-5.965, 2.1, 15.45], [-2.159, 2.069, 15.513], [-0.454, 1.965, 16.939], [-3.794, 1.994, 17.008], [-3.78, 5.247, 17.324], [-0.432, 5.23, 17.315], [-2.103, 5.154, 18.765], [-5.948, 5.053, 18.895], [-2.142, 2.533, 19.306], [-5.977, 2.432, 19.529], [-4.282, 2.346, 20.947], [-7.668, 2.349, 20.952], [-7.616, 0.177, 21.328], [-4.307, 0.168, 21.328]]}, "structure_relaxed_in_r2scan": {"lattice_angstrom": [[0.0, 5.44, 0.0], [-7.693, 0.0, 0.0], [-1.862, 1.796, 38.184]], "species": ["P", "In", "In", "P", "P", "P", "P", "Si", "P", "Si", "Si", "Si", "Si", "Si", "Si", "Si", "Si", "Si", "Si", "Si", "Si", "Si", "Si", "Si", "Si", "Si", "Si", "Si", "Si", "Si", "Si", "Si", "Si", "Si", "Si", "Si", "Si", "Si", "Si", "Si", "Si", "Si", "Si", "Si", "Si", "Si", "Si", "Si", "Si", "Si", "Si", "Si", "Si", "Si", "Si", "Si", "Si", "Si", "P", "P", "P", "P", "P", "In", "In", "P", "P", "P", "P", "P", "P", "In", "In", "P", "P", "P", "P", "P"], "cartesian_positions_angstrom": [[-4.104, 3.755, -15.35], [-0.238, 3.824, -15.366], [-4.138, 1.074, -14.991], [-0.169, 1.29, -14.436], [-2.006, 1.029, -13.247], [-6.177, 1.04, -12.979], [-1.249, 4.319, -12.892], [-7.127, 4.733, -11.704], [-3.99, 3.994, -11.622], [-2.161, 2.656, -11.573], [-5.882, 2.738, -11.439], [-3.894, 5.329, -9.695], [-1.969, 1.327, -9.64], [-7.68, 0.079, -9.577], [-5.757, 1.39, -9.524], [-0.008, 4.046, -7.731], [-3.84, 4.099, -7.692], [-1.953, 2.696, -7.712], [-5.741, 2.739, -7.633], [-5.776, 1.344, -5.752], [-1.916, 1.362, -5.772], [-3.838, 0.011, -5.767], [-0.01, -0.021, -5.792], [-3.846, 4.08, -3.846], [0.0, 4.08, -3.846], [-1.923, 2.72, -3.846], [-5.77, 2.72, -3.846], [-1.923, 1.36, -1.923], [-5.77, 1.36, -1.923], [0.0, 0.0, -1.923], [-3.846, 0.0, -1.923], [0.0, 4.08, 0.0], [-3.846, 4.08, 0.0], [-5.77, 2.72, 0.0], [-1.923, 2.72, 0.0], [-5.77, 1.36, 1.923], [-1.923, 1.36, 1.923], [-3.846, 0.0, 1.923], [0.0, 0.0, 1.923], [-3.846, 4.08, 3.846], [0.0, 4.08, 3.846], [-1.923, 2.72, 3.846], [-5.77, 2.72, 3.846], [-1.925, 1.35, 5.767], [-5.77, 1.369, 5.777], [0.004, 0.002, 5.772], [-3.851, -0.008, 5.777], [-3.832, 4.067, 7.703], [-1.911, 2.705, 7.688], [-0.018, 4.088, 7.7], [-5.784, 2.723, 7.713], [-3.801, 0.041, 9.593], [-5.792, 1.271, 9.577], [-1.9, 1.422, 9.66], [-0.028, 5.376, 9.68], [-3.87, 3.998, 11.392], [-5.742, 2.584, 11.485], [-0.075, 3.907, 11.565], [-1.982, 2.631, 11.602], [-4.591, 1.752, 13.26], [-0.05, 5.295, 13.349], [-4.271, 5.054, 13.441], [-6.096, 4.632, 14.664], [-2.049, 4.707, 14.954], [-5.973, 2.098, 15.405], [-2.162, 2.081, 15.514], [-0.442, 1.958, 16.921], [-3.818, 1.986, 16.99], [-3.816, 5.245, 17.34], [-0.447, 5.228, 17.321], [-2.127, 5.141, 18.766], [-5.97, 5.047, 18.908], [-2.149, 2.532, 19.295], [-5.972, 2.44, 19.513], [-4.269, 2.354, 20.943], [-7.682, 2.35, 20.917], [-7.616, 0.186, 21.329], [-4.28, 0.183, 21.357]]}}, {"contact_face": "(11-20)", "contact_strains_percent": [2.8, -6.6], "area_angstrom2": 41.8, "formula": "In8P20Si52", "electron_barrier_eV": 0.86, "hole_barrier_eV": 0.26, "interface_energy_J_per_m2": 0.48, "k_mesh": [6, 4, 1], "largest_force_eV_per_angstrom": 0.029, "relaxation_settled": true, "thickest_mixed_layer_angstrom": 0.0, "contact_atoms": 28, "contact_atoms_over_3.6_angstrom_from_the_semiconductors": 20, "structure_from_the_learned_potential": {"lattice_angstrom": [[0.0, 5.44, 0.0], [-7.693, 0.0, 0.0], [3.806, -0.025, 38.71]], "species": ["P", "P", "P", "P", "In", "In", "P", "P", "Si", "Si", "Si", "Si", "Si", "Si", "Si", "Si", "Si", "Si", "Si", "Si", "Si", "Si", "Si", "Si", "Si", "Si", "Si", "Si", "Si", "Si", "Si", "Si", "Si", "Si", "Si", "Si", "Si", "Si", "Si", "Si", "Si", "Si", "Si", "Si", "Si", "Si", "Si", "Si", "Si", "Si", "Si", "Si", "Si", "Si", "Si", "Si", "Si", "Si", "Si", "Si", "P", "P", "In", "In", "P", "P", "P", "P", "In", "P", "In", "P", "P", "P", "P", "P", "In", "P", "In", "P"], "cartesian_positions_angstrom": [[-1.023, 2.299, -15.877], [-0.845, 4.509, -15.879], [-4.715, 4.511, -15.182], [-4.849, 2.307, -15.173], [-2.529, 1.812, -13.827], [-7.04, 4.992, -13.826], [-6.408, 2.074, -13.646], [-3.161, 4.732, -13.647], [-5.783, 2.756, -11.557], [-3.806, 4.066, -11.557], [-1.9, 2.717, -11.464], [0.001, 4.101, -11.465], [-5.752, 1.364, -9.647], [-3.844, 5.455, -9.646], [-1.913, 1.349, -9.583], [-7.683, 0.028, -9.584], [-5.759, 2.726, -7.712], [-3.843, 4.088, -7.713], [-1.921, 2.731, -7.681], [-7.681, 4.082, -7.681], [-5.763, 1.366, -5.78], [-1.922, 1.361, -5.766], [-3.846, 0.002, -5.777], [0.006, 0.006, -5.764], [-3.846, 4.08, -3.846], [0.0, 4.08, -3.846], [-1.923, 2.72, -3.846], [-5.77, 2.72, -3.846], [-1.923, 1.36, -1.923], [-5.77, 1.36, -1.923], [0.0, 0.0, -1.923], [-3.846, 0.0, -1.923], [0.0, 4.08, 0.0], [-3.846, 4.08, 0.0], [-5.77, 2.72, 0.0], [-1.923, 2.72, 0.0], [-5.77, 1.36, 1.923], [-1.923, 1.36, 1.923], [-3.846, 0.0, 1.923], [0.0, 0.0, 1.923], [-3.846, 4.08, 3.846], [0.0, 4.08, 3.846], [-1.923, 2.72, 3.846], [-5.77, 2.72, 3.846], [-1.929, 1.355, 5.764], [-5.771, 1.36, 5.777], [-0.002, 0.001, 5.765], [-3.854, -0.003, 5.778], [-7.695, 4.07, 7.679], [-1.935, 2.719, 7.68], [-3.857, 4.076, 7.71], [-5.773, 2.713, 7.712], [-7.703, 0.013, 9.581], [-1.933, 1.332, 9.58], [-3.865, 5.439, 9.643], [-5.772, 1.347, 9.645], [-0.022, 4.079, 11.458], [-1.924, 2.696, 11.463], [-3.83, 4.046, 11.552], [-5.806, 2.736, 11.556], [-3.195, 4.711, 13.642], [-6.437, 2.054, 13.641], [-7.073, 4.974, 13.818], [-2.563, 1.791, 13.823], [-4.75, 4.488, 15.176], [-4.882, 2.282, 15.173], [-0.878, 4.49, 15.873], [-1.061, 2.28, 15.875], [-6.486, 1.849, 17.428], [-7.096, 4.651, 17.513], [-3.15, 4.907, 17.431], [-2.54, 2.113, 17.511], [-1.07, 2.275, 19.16], [-0.874, 4.488, 19.161], [-4.725, 4.491, 19.544], [-4.918, 2.279, 19.548], [-2.642, 1.848, 21.274], [-3.256, 4.647, 21.193], [-7.001, 4.909, 21.277], [-6.389, 2.115, 21.195]]}, "structure_relaxed_in_r2scan": {"lattice_angstrom": [[0.0, 5.44, 0.0], [-7.693, 0.0, 0.0], [3.817, -0.021, 38.711]], "species": ["P", "P", "P", "P", "In", "In", "P", "P", "Si", "Si", "Si", "Si", "Si", "Si", "Si", "Si", "Si", "Si", "Si", "Si", "Si", "Si", "Si", "Si", "Si", "Si", "Si", "Si", "Si", "Si", "Si", "Si", "Si", "Si", "Si", "Si", "Si", "Si", "Si", "Si", "Si", "Si", "Si", "Si", "Si", "Si", "Si", "Si", "Si", "Si", "Si", "Si", "Si", "Si", "Si", "Si", "Si", "Si", "Si", "Si", "P", "P", "In", "In", "P", "P", "P", "P", "In", "P", "In", "P", "P", "P", "P", "P", "In", "P", "In", "P"], "cartesian_positions_angstrom": [[-1.034, 2.302, -15.887], [-0.854, 4.505, -15.888], [-4.708, 4.507, -15.188], [-4.874, 2.301, -15.186], [-2.534, 1.812, -13.834], [-7.05, 4.998, -13.834], [-6.416, 2.065, -13.657], [-3.169, 4.744, -13.656], [-5.783, 2.743, -11.561], [-3.808, 4.065, -11.562], [-1.901, 2.703, -11.477], [0.002, 4.105, -11.478], [-5.755, 1.355, -9.648], [-3.842, 5.452, -9.648], [-1.911, 1.354, -9.579], [-7.687, 0.015, -9.58], [-5.76, 2.721, -7.717], [-3.843, 4.085, -7.717], [-1.921, 2.728, -7.679], [-7.683, 4.078, -7.68], [-5.763, 1.365, -5.781], [-1.922, 1.36, -5.765], [-3.846, -0.002, -5.78], [0.007, 0.003, -5.764], [-3.846, 4.08, -3.846], [0.0, 4.08, -3.846], [-1.923, 2.72, -3.846], [-5.77, 2.72, -3.846], [-1.923, 1.36, -1.923], [-5.77, 1.36, -1.923], [0.0, 0.0, -1.923], [-3.846, 0.0, -1.923], [0.0, 4.08, 0.0], [-3.846, 4.08, 0.0], [-5.77, 2.72, 0.0], [-1.923, 2.72, 0.0], [-5.77, 1.36, 1.923], [-1.923, 1.36, 1.923], [-3.846, 0.0, 1.923], [0.0, 0.0, 1.923], [-3.846, 4.08, 3.846], [0.0, 4.08, 3.846], [-1.923, 2.72, 3.846], [-5.77, 2.72, 3.846], [-1.929, 1.356, 5.764], [-5.77, 1.361, 5.78], [0.0, -0.0, 5.765], [-3.852, -0.006, 5.781], [-7.694, 4.07, 7.678], [-1.932, 2.72, 7.679], [-3.855, 4.076, 7.716], [-5.771, 2.714, 7.717], [-7.703, 0.004, 9.579], [-1.927, 1.343, 9.578], [-3.859, 5.441, 9.648], [-5.771, 1.345, 9.647], [-0.018, 4.092, 11.476], [-1.921, 2.69, 11.476], [-3.828, 4.052, 11.56], [-5.803, 2.73, 11.56], [-3.194, 4.728, 13.657], [-6.44, 2.048, 13.655], [-7.076, 4.981, 13.834], [-2.559, 1.794, 13.832], [-4.735, 4.49, 15.187], [-4.9, 2.285, 15.186], [-0.882, 4.486, 15.887], [-1.06, 2.283, 15.886], [-6.482, 1.858, 17.419], [-7.106, 4.673, 17.524], [-3.153, 4.909, 17.419], [-2.529, 2.095, 17.522], [-1.083, 2.276, 19.188], [-0.861, 4.491, 19.188], [-4.707, 4.491, 19.522], [-4.931, 2.276, 19.522], [-2.638, 1.858, 21.29], [-3.261, 4.672, 21.187], [-7.001, 4.907, 21.291], [-6.378, 2.092, 21.187]]}}, {"contact_face": "(11-23)", "contact_strains_percent": [0.1, -3.8], "area_angstrom2": 62.8, "formula": "In11P29Si78", "electron_barrier_eV": 0.13, "hole_barrier_eV": 0.99, "interface_energy_J_per_m2": 0.77, "rough_electron_barriers_at_the_semiconductors_upper_and_lower_faces_from_the_field_in_its_middle_eV": [-0.08, 0.33], "k_mesh": [6, 2, 1], "largest_force_eV_per_angstrom": 0.094, "relaxation_settled": true, "thickest_mixed_layer_angstrom": 0.0, "contact_atoms": 40, "contact_atoms_over_3.6_angstrom_from_the_semiconductors": 26, "structure_from_the_learned_potential": {"lattice_angstrom": [[0.0, 5.44, 0.0], [-11.539, 0.0, 0.0], [2.663, 1.425, 38.877]], "species": ["In", "P", "P", "P", "P", "P", "In", "In", "P", "P", "P", "Si", "Si", "Si", "Si", "Si", "Si", "Si", "Si", "Si", "Si", "Si", "Si", "Si", "Si", "Si", "Si", "Si", "Si", "Si", "Si", "Si", "Si", "Si", "Si", "Si", "Si", "Si", "Si", "Si", "Si", "Si", "Si", "Si", "Si", "Si", "Si", "Si", "Si", "Si", "Si", "Si", "Si", "Si", "Si", "Si", "Si", "Si", "Si", "Si", "Si", "Si", "Si", "Si", "Si", "Si", "Si", "Si", "Si", "Si", "Si", "Si", "Si", "Si", "Si", "Si", "Si", "Si", "Si", "Si", "Si", "Si", "Si", "Si", "Si", "Si", "Si", "Si", "Si", "P", "In", "P", "P", "P", "In", "P", "P", "In", "P", "P", "P", "In", "P", "In", "P", "P", "P", "P", "In", "P", "P", "In", "P", "P", "P", "P", "In", "P"], "cartesian_positions_angstrom": [[-6.954, 1.472, -16.1], [-1.105, 4.266, -16.076], [-1.003, 2.08, -15.82], [-10.562, 2.01, -14.8], [-6.765, 4.267, -15.173], [-4.572, 3.995, -14.843], [-10.751, 4.894, -14.125], [-2.641, 2.085, -13.87], [-5.998, 1.252, -13.318], [-7.651, 5.192, -13.362], [-4.154, 5.455, -13.282], [-11.372, 4.087, -11.625], [-1.877, 2.909, -11.535], [-9.608, 2.519, -11.688], [-7.738, 3.916, -11.477], [-5.787, 2.632, -11.454], [-3.904, 4.106, -11.424], [-11.503, 5.468, -9.703], [-1.904, 1.394, -9.693], [-9.587, 1.382, -9.648], [-7.705, 5.405, -9.616], [-3.852, 0.05, -9.551], [-5.792, 1.33, -9.527], [-11.53, 4.102, -7.751], [-1.899, 2.718, -7.722], [-9.618, 2.716, -7.7], [-7.704, 4.077, -7.677], [-3.823, 4.073, -7.673], [-5.774, 2.743, -7.656], [-1.908, 1.365, -5.782], [-9.624, 1.364, -5.771], [-5.765, 1.357, -5.758], [0.003, -0.01, -5.788], [-7.698, 0.01, -5.764], [-3.834, 0.007, -5.762], [0.0, 4.08, -3.846], [-7.693, 4.08, -3.846], [-3.846, 4.08, -3.846], [-9.616, 2.72, -3.846], [-5.77, 2.72, -3.846], [-1.923, 2.72, -3.846], [-9.616, 1.36, -1.923], [-5.77, 1.36, -1.923], [-1.923, 1.36, -1.923], [-7.693, 0.0, -1.923], [-3.846, 0.0, -1.923], [0.0, 0.0, -1.923], [-7.693, 4.08, 0.0], [-3.846, 4.08, 0.0], [0.0, 4.08, 0.0], [-5.77, 2.72, 0.0], [-1.923, 2.72, 0.0], [-9.616, 2.72, 0.0], [-5.77, 1.36, 1.923], [-1.923, 1.36, 1.923], [-9.616, 1.36, 1.923], [-3.846, 0.0, 1.923], [0.0, 0.0, 1.923], [-7.693, 0.0, 1.923], [-3.846, 4.08, 3.846], [0.0, 4.08, 3.846], [-7.693, 4.08, 3.846], [-1.923, 2.72, 3.846], [-9.616, 2.72, 3.846], [-5.77, 2.72, 3.846], [-1.93, 1.356, 5.773], [-9.619, 1.353, 5.767], [-5.769, 1.359, 5.767], [-0.007, 0.002, 5.766], [-7.693, 0.0, 5.764], [-3.851, -0.005, 5.778], [-7.699, 4.067, 7.675], [-0.013, 4.066, 7.677], [-9.627, 2.721, 7.686], [-5.767, 2.707, 7.699], [-1.933, 2.718, 7.699], [-3.844, 4.076, 7.71], [-7.728, 0.0, 9.584], [-5.756, 1.297, 9.593], [-0.034, 5.45, 9.576], [-9.661, 1.353, 9.606], [-1.921, 1.38, 9.643], [-3.808, 5.415, 9.66], [-7.723, 3.966, 11.407], [-5.742, 2.738, 11.428], [-9.719, 2.768, 11.497], [-3.816, 4.047, 11.594], [-0.045, 4.187, 11.544], [-1.882, 2.706, 11.606], [-5.738, 1.751, 13.404], [-7.654, 0.061, 13.412], [-9.868, 1.497, 13.392], [-1.688, 1.404, 13.535], [-11.497, 5.433, 13.493], [-3.92, 5.384, 13.853], [-0.996, 2.883, 15.034], [-10.363, 2.461, 15.345], [-6.876, 2.517, 15.633], [-6.838, 5.272, 15.91], [-4.655, 5.13, 16.378], [-4.587, 2.971, 16.897], [-10.283, -0.069, 16.526], [-7.893, 5.176, 17.809], [-2.023, 2.524, 17.523], [-7.757, 3.012, 18.159], [-2.032, 5.38, 18.158], [-5.656, 2.954, 18.842], [-11.501, 5.357, 18.902], [-5.608, 0.316, 19.448], [-11.414, 3.183, 19.27], [-3.082, 5.37, 20.1], [-9.025, 2.895, 20.436], [-3.039, 3.19, 20.456], [-8.779, 0.311, 20.974], [-0.966, 3.116, 21.18], [-6.752, 0.21, 21.846], [-0.82, 0.516, 21.639], [-6.795, 3.458, 22.158]]}, "structure_relaxed_in_r2scan": {"lattice_angstrom": [[0.0, 5.44, 0.0], [-11.539, 0.0, 0.0], [2.658, 1.458, 38.856]], "species": ["In", "P", "P", "P", "P", "P", "In", "In", "P", "P", "P", "Si", "Si", "Si", "Si", "Si", "Si", "Si", "Si", "Si", "Si", "Si", "Si", "Si", "Si", "Si", "Si", "Si", "Si", "Si", "Si", "Si", "Si", "Si", "Si", "Si", "Si", "Si", "Si", "Si", "Si", "Si", "Si", "Si", "Si", "Si", "Si", "Si", "Si", "Si", "Si", "Si", "Si", "Si", "Si", "Si", "Si", "Si", "Si", "Si", "Si", "Si", "Si", "Si", "Si", "Si", "Si", "Si", "Si", "Si", "Si", "Si", "Si", "Si", "Si", "Si", "Si", "Si", "Si", "Si", "Si", "Si", "Si", "Si", "Si", "Si", "Si", "Si", "Si", "P", "In", "P", "P", "P", "In", "P", "P", "In", "P", "P", "P", "In", "P", "In", "P", "P", "P", "P", "In", "P", "P", "In", "P", "P", "P", "P", "In", "P"], "cartesian_positions_angstrom": [[-6.979, 1.506, -16.082], [-1.118, 4.276, -16.058], [-1.04, 2.092, -15.783], [-10.572, 2.035, -14.791], [-6.732, 4.285, -15.22], [-4.557, 3.949, -14.834], [-10.742, 4.926, -14.089], [-2.664, 2.038, -13.83], [-6.033, 1.226, -13.323], [-7.694, 5.159, -13.414], [-4.184, 5.435, -13.28], [-11.367, 4.075, -11.622], [-1.874, 2.892, -11.544], [-9.608, 2.475, -11.708], [-7.767, 3.913, -11.485], [-5.801, 2.641, -11.452], [-3.897, 4.091, -11.412], [-11.493, 5.456, -9.709], [-1.9, 1.383, -9.693], [-9.59, 1.387, -9.642], [-7.712, 5.405, -9.629], [-3.854, 0.053, -9.549], [-5.799, 1.331, -9.528], [-11.531, 4.099, -7.754], [-1.897, 2.713, -7.729], [-9.62, 2.71, -7.7], [-7.708, 4.079, -7.685], [-3.823, 4.069, -7.675], [-5.776, 2.745, -7.659], [-1.908, 1.365, -5.785], [-9.626, 1.367, -5.77], [-5.766, 1.356, -5.761], [0.003, -0.012, -5.79], [-7.701, 0.009, -5.769], [-3.832, 0.005, -5.764], [0.0, 4.08, -3.846], [-7.693, 4.08, -3.846], [-3.846, 4.08, -3.846], [-9.616, 2.72, -3.846], [-5.77, 2.72, -3.846], [-1.923, 2.72, -3.846], [-9.616, 1.36, -1.923], [-5.77, 1.36, -1.923], [-1.923, 1.36, -1.923], [-7.693, 0.0, -1.923], [-3.846, 0.0, -1.923], [0.0, 0.0, -1.923], [-7.693, 4.08, 0.0], [-3.846, 4.08, 0.0], [0.0, 4.08, 0.0], [-5.77, 2.72, 0.0], [-1.923, 2.72, 0.0], [-9.616, 2.72, 0.0], [-5.77, 1.36, 1.923], [-1.923, 1.36, 1.923], [-9.616, 1.36, 1.923], [-3.846, 0.0, 1.923], [0.0, 0.0, 1.923], [-7.693, 0.0, 1.923], [-3.846, 4.08, 3.846], [0.0, 4.08, 3.846], [-7.693, 4.08, 3.846], [-1.923, 2.72, 3.846], [-9.616, 2.72, 3.846], [-5.77, 2.72, 3.846], [-1.93, 1.356, 5.777], [-9.616, 1.357, 5.776], [-5.769, 1.364, 5.772], [-0.004, 0.002, 5.765], [-7.691, -0.002, 5.769], [-3.852, -0.008, 5.782], [-7.696, 4.075, 7.691], [-0.008, 4.071, 7.678], [-9.621, 2.72, 7.703], [-5.766, 2.706, 7.709], [-1.928, 2.718, 7.703], [-3.842, 4.076, 7.716], [-7.719, -0.011, 9.616], [-5.751, 1.298, 9.61], [-0.023, 5.444, 9.582], [-9.647, 1.354, 9.63], [-1.918, 1.376, 9.644], [-3.802, 5.411, 9.663], [-7.694, 3.972, 11.46], [-5.723, 2.717, 11.458], [-9.692, 2.76, 11.534], [-3.821, 4.061, 11.608], [-0.041, 4.167, 11.541], [-1.893, 2.701, 11.614], [-5.682, 1.835, 13.474], [-7.57, 0.114, 13.437], [-9.84, 1.447, 13.411], [-1.661, 1.431, 13.558], [-11.503, 5.414, 13.488], [-3.909, 5.421, 13.854], [-0.944, 2.898, 15.038], [-10.225, 2.444, 15.334], [-7.238, 2.599, 15.572], [-6.812, 5.356, 15.95], [-4.66, 5.082, 16.346], [-4.646, 2.898, 16.8], [-10.229, -0.068, 16.556], [-7.831, 5.198, 17.87], [-2.094, 2.587, 17.498], [-7.747, 3.026, 18.227], [-2.005, 5.432, 18.158], [-5.63, 2.895, 18.796], [-11.489, 5.371, 18.941], [-5.597, 0.298, 19.418], [-11.409, 3.188, 19.288], [-3.094, 5.366, 20.082], [-9.037, 2.922, 20.453], [-3.064, 3.189, 20.452], [-8.797, 0.35, 20.968], [-0.99, 3.102, 21.184], [-6.756, 0.214, 21.792], [-0.818, 0.517, 21.616], [-6.816, 3.469, 22.142]]}}], "notes_on_the_results": {"notes": ["at electron barriers under 0.11 eV the Fermi level is inside r²SCAN's own conduction band, whose electrons may hold the barrier up", "the search could add or remove atoms at the chemical potentials given, as if from a reservoir, and the interface energy includes what that gained; had the two crystals been their only source, with pure elements left over, the same cells would give 0.67 J/m², or less if those elements reacted in turn"]}, "run_times": ["structure search with the learned potential PET-MAD, 4 runs (78 to 178 atoms): 379 to 1,090 s each on 16 vCPUs (AMD EPYC).", "r²SCAN relaxation in our DFT code, 3 runs (78 to 118 atoms): 60 to 166 s each on 16 vCPUs (Intel Xeon).", "r²SCAN single point in our DFT code (78 atoms): 215 s on 16 vCPUs (Intel Xeon).", "r²SCAN single point in our DFT code, 2 runs (80 to 118 atoms): 48 to 130 s each on 16 vCPUs (AMD EPYC, Intel Xeon)."]}